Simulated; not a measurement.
{"formula": "YSc3", "space_group": "P-6m2", "property": "plasma frequency and Fermi velocity", "method": {"name": "r²SCAN", "program": "The DFT code and BoltzTraP2 26.3.1", "known_error": "In our tests on 28 metals, its plasma frequencies missed the measured ones by 13% in the median and were mostly too high, most of all in the magnets Fe and FeSn, at 1.7 and 2.6 times the measured."}, "notes": ["BoltzTraP2 interpolated the bands from 160 irreducible k-points. The sums over the Fermi surface are at 300 K, without spin–orbit coupling. The plasma frequency is Drude's, unscreened. All electrons are taken to have one mean free path λ, which isn't calculated. Correlations that make electrons heavier are left out.", "These are the figures of the magnetic order that is given, and can change much with that order.", "The remaining notes are on the crystal's structure and ground state.", "r²SCAN can give a metal moments that are too large, or that the real one lacks, and can choose the wrong order."], "caution": "The crystal's structure or ground state is in some doubt; see the notes after the results.", "structure": {"cell": {"a": 3.383, "c": 10.931}, "sites": [["Y", "1a", 0, 0, 0], ["Sc", "1b", 0, 0, 0.5], ["Sc", "2h", "1/3", "2/3", 0.2602]], "relaxed_in": "r²SCAN", "starting_structure": "a calculated one from the Alexandria database"}, "values": {"plasma_frequency_eV": 2.74, "rms_fermi_velocity_1e5_m_per_s": 3.25, "resistivity_times_mean_free_path_1e-16_ohm_m2": 22.0, "lowest_plasma_frequency_eV": 2.67, "highest_plasma_frequency_eV": 2.89, "resistivity_times_mean_free_path_along_best_axis_1e-16_ohm_m2": 20.1, "resistivity_times_mean_free_path_along_worst_axis_1e-16_ohm_m2": 23.1, "spin_polarisation_of_current_percent": 30}, "ground_state": {"method": "r²SCAN", "program": "dft", "energy_above_hull_meV_per_atom": 45, "magnetic_order": "ferromagnetic", "kind_of_order_is_decided_in_this_method": false}, "notes_on_the_results": {"notes": ["The plasma frequency is 2.67 eV in the ab plane and 2.89 along c, with a root mean square of 2.74.", "The resistivity times λ is 23.1 × 10⁻¹⁶ Ω m² in the ab plane and 20.1 along c, with a harmonic mean of 22.0.", "The mean plasma frequency is 2.22 eV for the majority spin and 1.62 eV for the minority spin, which add in squares. In these sums the two spins have 0.38 and 0.36 states per eV and atom, with root-mean-square velocities of 3.65 and 2.76 × 10⁵ m/s. With one relaxation time, the current's spin polarisation is 30%, in favour of the majority spin.", "The remaining notes are on the crystal's structure and ground state.", "Another structure of this formula, one built by analogy with a form of Lu₃Y, in space group P6_3/mmc, lies 22 meV per atom below the crystal.", "The magnetic order is undecided, since the lowest states are too close to rank with confidence."]}, "run_times": {"this_property": ["r²SCAN single point with band energies, 3 runs (4 atoms, 2,400 k-points, spin-polarised): from 26 s (bands at 72 k-points) to 38 s (bands at 320 k-points) on 16 vCPUs (Intel Xeon), summing to 94 s.", "BoltzTraP2, band interpolation and Boltzmann transport, 2 runs (4 atoms): 4 s (13 bands, 72 irreducible k-points) and 4 s (14 bands, 160 irreducible k-points) on 4 vCPUs (AMD EPYC).", "Together these used 26 vCPU-minutes."]}}